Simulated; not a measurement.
{"formula": "Hf3ZrO8", "space_group": "P1", "property": "Seebeck coefficient against doping and temperature", "of": {"carriers": "electrons"}, "method": {"name": "Boltzmann equation at a constant relaxation time, on HSE06's bands with spin–orbit coupling, as our own script fitted them to its levels and r²SCAN's", "program": "The DFT code and BoltzTraP2 26.3.1"}, "notes": ["BoltzTraP2 interpolated the bands from 433 k-points that symmetry leaves distinct, and misses further points near the edges by about 1 meV.", "Each mass is that of one parabolic band with as many electrons and the same conductivity or Seebeck coefficient.", "The values without an axis are for grains of all orientations side by side. In so low a symmetry the axes are the conductivity's principal ones, which are found anew at each doping and temperature.", "While one sign of carrier conducts, the coefficient depends on how the relaxation time changes with energy, and not on its length. The second set of values has scattering in proportion to the density of states, which in doped crystals missed measurements by more, nearly always falling short, and sometimes had the wrong sign.", "Doping only moves the Fermi level in the static crystal's bands, which is crude at 10²¹ per cm³. Phonon drag and polarons are left out, and whether the crystal can be so doped or so heated isn't calculated.", "The remaining notes are on the crystal's structure and ground state.", "The gap in r²SCAN is typically 20 to 30% too narrow, by our tests."], "caution": "Some of these results are doubtful; see the notes after them.", "values": {"net_doping_per_cm3": [1e+18, 1e+19, 1e+20, 1e+21], "seebeck_coefficient_microvolt_per_K": {"300 K": [-647, -450, -262, -111], "600 K": [-760, -561, -365, -183], "900 K": [-814, -616, -418, -227]}, "seebeck_coefficient_with_scattering_by_density_of_states_microvolt_per_K": {"300 K": [-548, -352, -169, -58], "600 K": [-674, -476, -282, -120], "900 K": [-744, -546, -350, -169]}, "seebeck_coefficient_by_axis_microvolt_per_K": {"best conducting": {"300 K": [-637, -440, -254, -119], "600 K": [-769, -571, -375, -193], "900 K": [-823, -624, -427, -234]}, "second": {"300 K": [-648, -450, -261, -106], "600 K": [-755, -557, -362, -187], "900 K": [-820, -621, -424, -233]}, "third": {"300 K": [-669, -472, -281, -102], "600 K": [-748, -550, -351, -154], "900 K": [-784, -585, -387, -193]}}, "conductivity_over_relaxation_time_1e18_per_ohm_m_s": {"300 K": [0.011, 0.11, 1.1, 9.5], "600 K": [0.0093, 0.093, 0.92, 8.4], "900 K": [0.008, 0.08, 0.79, 7.5]}, "conductivity_over_relaxation_time_by_axis_1e18_per_ohm_m_s": {"best conducting": {"300 K": [0.014, 0.14, 1.4, 12], "600 K": [0.012, 0.12, 1.1, 11], "900 K": [0.01, 0.1, 1.0, 10]}, "second": {"300 K": [0.013, 0.13, 1.3, 11], "600 K": [0.01, 0.1, 1.0, 9.3], "900 K": [0.0089, 0.089, 0.89, 8.5]}, "third": {"300 K": [0.0069, 0.069, 0.69, 6.2], "600 K": [0.006, 0.06, 0.59, 5.0], "900 K": [0.0046, 0.046, 0.46, 4.0]}}, "fermi_level_above_the_conduction_band_bottom_eV": {"300 K": [-0.12, -0.06, 0.0, 0.1], "600 K": [-0.32, -0.2, -0.08, 0.06], "900 K": [-0.54, -0.36, -0.18, 0.02]}, "conductivity_mass_in_electron_masses": {"300 K": [2.5, 2.5, 2.5, 3.0], "600 K": [3.0, 3.0, 3.1, 3.3], "900 K": [3.5, 3.5, 3.6, 3.8]}, "seebeck_mass_in_electron_masses": {"300 K": [3.3, 3.3, 3.5, 4.1], "600 K": [3.9, 3.9, 4.0, 4.1], "900 K": [4.0, 4.0, 4.0, 4.0]}, "highest_power_factor_over_relaxation_time_1e10_W_per_m_K2_s": {"300 K": 12, "600 K": 28, "900 K": 39}, "doping_at_that_power_factor_per_cm3": {"300 K": 7e+20, "600 K": 1e+21, "900 K": 1e+21}, "seebeck_coefficient_at_that_power_factor_microvolt_per_K": {"300 K": -132, "600 K": -183, "900 K": -227}, "gap_of_these_bands_eV": 5.76}, "structure": {"cell": {"a": 5.041, "b": 5.069, "c": 5.256, "alpha": 90.09, "beta": 90.01, "gamma": 90.15}, "sites": [["Hf", "1a", 0, 0, 0], ["Hf", "1a", 0, 0.5007, 0.4353], ["Hf", "1a", 0.5346, 0.5004, 0.9356], ["Zr", "1a", 0.5329, 0.0008, 0.4989], ["O", "1a", 0.1954, 0.1417, 0.3358], ["O", "1a", 0.2008, 0.6429, 0.1035], ["O", "1a", 0.3369, 0.1406, 0.8374], ["O", "1a", 0.3373, 0.6371, 0.6027], ["O", "1a", 0.7301, 0.2514, 0.1981], ["O", "1a", 0.7312, 0.7498, 0.2353], ["O", "1a", 0.8069, 0.2504, 0.7001], ["O", "1a", 0.8076, 0.7491, 0.7367]], "relaxed_in": "r²SCAN", "starting_structure": "an ordered model of a disordered alloy, made by putting other elements into a structure from the Materials Project or the Crystallography Open Database and relaxing it with the learned potential PET-OMat"}, "ground_state": {"method": "r²SCAN", "program": "dft", "energy_above_hull_meV_per_atom": 20, "magnetic_order": "none"}, "notes_on_the_results": {"notes": ["The bands are r²SCAN's, corrected by a fit to HSE06's own levels at 49 k-points. Near the edges the fit misses a point that is left out of it by about 3 meV, on average.", "The bands have a gap of 5.76 eV, against a gap of 4.63 eV in r²SCAN with spin–orbit coupling.", "Within 0.3 eV of their bottom, the conduction bands have minima at a point near k = (0.46, −0.38, 0.25) (2 valleys, with one spin), at a point near k = (0.5, −0.36, 0.28) (2 valleys, with one spin, 0.04 eV higher), at a point near k = (0.4, 0.49, −0.12) (2 valleys, with one spin, 0.20 eV higher), at the zone-boundary point k = (0.5, −0.5, 0.5) (one valley, 0.22 eV higher) and further off at other points. Here k is in the reciprocal axes of the conventional cell. Valleys with a barrier of under 15 meV between them count as one. Where the coupling parts the spins, a valley that is named for a point may lie beside it.", "The highest power factor is sought among the dopings of 10¹⁷ to 10²¹ per cm³ that give the coefficient the carriers' own sign, and leave the Fermi level within 0.5 eV of the gap. At 600 and 900 K it is still rising at one of those limits."], "on_the_method": {"known_error": "In our only tests with gaps over 1 eV in r²SCAN, on three oxides and TiCoSb, whose gaps reach 2.2 eV, it fell short of all 14 measured coefficients, typically by a third."}}, "run_times": {"this_property": ["r²SCAN+SOC single point with band energies, 8 runs (12 atoms, 90 k-points): from 17 s (bands at 19 k-points) to 44 s (bands at 74 k-points) on 16 vCPUs (AMD EPYC), summing to 4.2 min.", "Gaussian-process model of a hybrid's correction to the bands, 3 runs: 4 s each on 4 vCPUs (AMD EPYC), summing to 12 s.", "HSE06+SOC single point with band energies, 2 runs (12 atoms, 36 k-points, light settings): 1.7 min (bands at 12 k-points) and 2.4 min (bands at 18 k-points) on 16 vCPUs (AMD EPYC).", "BoltzTraP2, band interpolation and Boltzmann transport (12 atoms, 24 bands, 433 irreducible k-points): 17 s on 4 vCPUs (AMD EPYC).", "BoltzTraP2, band interpolation and search for valleys (12 atoms, 24 bands, 433 irreducible k-points): 8 s on 4 vCPUs (AMD EPYC).", "Together these used 2.3 vCPU-hours."]}}